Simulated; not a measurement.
{"series": "A molecule breaks one of a surface atom's bonds (the etchant: HCl; the proton's relay: none; the surface: α-quartz SiO₂(0001) with 9.7 geminal silanols per nm²; the site: 1; the atom's end groups at first: Cl₂; the kind of bond: one to the solid; the earlier steps' gas: HCl)", "what_changes": "the number of earlier steps on that atom", "about": "These values are gathered from the members' own records, and the series may have further members that aren't given here. A pair of members is compared in the methods that have both. The methods disagree on it if two put it in opposite orders, each by more than any stated margin, and it's otherwise too close to tell if one is within that margin. Signs are counted likewise. A percentage is null where the mean size is within the margin. Agreement between methods doesn't show that they're right.", "quantities": [{"quantity": "the barrier from the lowest earlier minimum on the surface to the saddle, in eV", "methods_and_checks": ["Plane-wave PAW DFT on slabs in VASP 6.6.1, with no zero-point terms. A learned potential proposed the structures, r²SCAN+rVV10 converged them, and any other method is a single point on those. Where 17 saddles from the same search were set against experiments, mostly for small molecules on silicon and metals, r²SCAN+rVV10's energy from the gas was off by 0.38 eV on average (70% of their mean size), and too low in 16. Against seven measured activation energies of eliminations from silanes, halodisilanes and germanes in the gas, r²SCAN+rVV10 with zero-point terms was off by 0.18 eV on average (8%), and missed our mark on the changes between like reactions (0.28 eV off, or about 100% of their mean size). On those molecules ωB97M-V (7%) and CCSD(T) (5%) met our marks. The highest step of one atom's removal didn't predict the measured activation energies of eight whole etches of Si and SiO₂, and missed our mark. Three of those, all by halogens or their atoms, had a stage for which no path to a stable product was found, and the other five were off by 0.8 eV on average (about 80%). These checks, and any counts of repeated searches, are from calculations in our DFT code, another code. The quickest 26 of 28 steps that were searched afresh in both codes had the same sort of outcome, though in one a search found only a part of the path. Their r²SCAN+rVV10 barriers and other energies differed by a mean 0.018 eV (under 2%), and by at most 0.05 eV but for two reaction energies (0.13 and 0.28 eV), whose searches probably found different products. The other 2 weren't compared. RPBE has no dispersion term, so can put a state that dispersion binds, as it does a large adsorbed molecule, far too high. The methods' agreement is therefore also counted without it. A value “on a cluster” is a hybrid's on the slab, corrected to the named method on a cluster that is cut from it, and so isn't independent of that hybrid's."], "members": [{"member": "0, (*O)₂SiCl₂, bond to *O (a back bond)", "r²SCAN+rVV10": 1.78, "HSE06-D3(BJ)": 1.81, "rev-vdW-DF2": 1.7, "RPBE": 2.02}, {"member": "1, (*O)SiCl₃, bond to *O (a back bond)", "note": "Its own record lists a doubt.", "r²SCAN+rVV10": 2.23, "CCSD(T) on a cluster": 2.51, "HSE06-D3(BJ)": 2.27, "rev-vdW-DF2": 2.08, "RPBE": 2.53, "ωB97M-V on a cluster": 2.39}], "agreement": {"margin": 0.03, "all methods but RPBE and CCSD(T) on a cluster and ωB97M-V on a cluster": {"on_each_member's_sign": {"agree": 2, "disagree": 0}, "on_each_pair's_order": {"agree": 1, "disagree": 0}}, "all methods": {"on_each_member's_sign": {"agree": 2, "disagree": 0}, "on_each_pair's_order": {"agree": 1, "disagree": 0}}, "HSE06-D3(BJ) against r²SCAN+rVV10": {"on_each_member's_sign": {"agree": 2, "disagree": 0}, "on_each_pair's_order": {"agree": 1, "disagree": 0}, "mean_difference": 0.035, "mean_absolute_difference_as_percent_of_the_mean_size": 1.7, "mean_absolute_difference_in_changes_between_members_as_percent_of_their_mean_size": 2.2}, "rev-vdW-DF2 against r²SCAN+rVV10": {"on_each_member's_sign": {"agree": 2, "disagree": 0}, "on_each_pair's_order": {"agree": 1, "disagree": 0}, "mean_difference": -0.115, "mean_absolute_difference_as_percent_of_the_mean_size": 5.7, "mean_absolute_difference_in_changes_between_members_as_percent_of_their_mean_size": 15.6}, "RPBE against r²SCAN+rVV10": {"on_each_member's_sign": {"agree": 2, "disagree": 0}, "on_each_pair's_order": {"agree": 1, "disagree": 0}, "mean_difference": 0.27, "mean_absolute_difference_as_percent_of_the_mean_size": 13.5, "mean_absolute_difference_in_changes_between_members_as_percent_of_their_mean_size": 13.3}}}, {"quantity": "the largest rise on the whole way from the reactants to the products, any desorption included, in eV", "methods_and_checks": ["Plane-wave PAW DFT on slabs in VASP 6.6.1, with no zero-point terms. A learned potential proposed the structures, r²SCAN+rVV10 converged them, and any other method is a single point on those. Where 17 saddles from the same search were set against experiments, mostly for small molecules on silicon and metals, r²SCAN+rVV10's energy from the gas was off by 0.38 eV on average (70% of their mean size), and too low in 16. Against seven measured activation energies of eliminations from silanes, halodisilanes and germanes in the gas, r²SCAN+rVV10 with zero-point terms was off by 0.18 eV on average (8%), and missed our mark on the changes between like reactions (0.28 eV off, or about 100% of their mean size). On those molecules ωB97M-V (7%) and CCSD(T) (5%) met our marks. The highest step of one atom's removal didn't predict the measured activation energies of eight whole etches of Si and SiO₂, and missed our mark. Three of those, all by halogens or their atoms, had a stage for which no path to a stable product was found, and the other five were off by 0.8 eV on average (about 80%). These checks, and any counts of repeated searches, are from calculations in our DFT code, another code. The quickest 26 of 28 steps that were searched afresh in both codes had the same sort of outcome, though in one a search found only a part of the path. Their r²SCAN+rVV10 barriers and other energies differed by a mean 0.018 eV (under 2%), and by at most 0.05 eV but for two reaction energies (0.13 and 0.28 eV), whose searches probably found different products. The other 2 weren't compared. RPBE has no dispersion term, so can put a state that dispersion binds, as it does a large adsorbed molecule, far too high. The methods' agreement is therefore also counted without it. A value “on a cluster” is a hybrid's on the slab, corrected to the named method on a cluster that is cut from it, and so isn't independent of that hybrid's."], "members": [{"member": "0, (*O)₂SiCl₂, bond to *O (a back bond)", "r²SCAN+rVV10": 1.78, "HSE06-D3(BJ)": 1.81, "rev-vdW-DF2": 1.7, "RPBE": 2.02}, {"member": "1, (*O)SiCl₃, bond to *O (a back bond)", "note": "Its own record lists a doubt.", "r²SCAN+rVV10": 2.23, "CCSD(T) on a cluster": 2.51, "HSE06-D3(BJ)": 2.27, "rev-vdW-DF2": 2.08, "RPBE": 2.53, "ωB97M-V on a cluster": 2.39}], "agreement": {"margin": 0.03, "all methods but RPBE and CCSD(T) on a cluster and ωB97M-V on a cluster": {"on_each_member's_sign": {"agree": 2, "disagree": 0}, "on_each_pair's_order": {"agree": 1, "disagree": 0}}, "all methods": {"on_each_member's_sign": {"agree": 2, "disagree": 0}, "on_each_pair's_order": {"agree": 1, "disagree": 0}}, "HSE06-D3(BJ) against r²SCAN+rVV10": {"on_each_member's_sign": {"agree": 2, "disagree": 0}, "on_each_pair's_order": {"agree": 1, "disagree": 0}, "mean_difference": 0.035, "mean_absolute_difference_as_percent_of_the_mean_size": 1.7, "mean_absolute_difference_in_changes_between_members_as_percent_of_their_mean_size": 2.2}, "rev-vdW-DF2 against r²SCAN+rVV10": {"on_each_member's_sign": {"agree": 2, "disagree": 0}, "on_each_pair's_order": {"agree": 1, "disagree": 0}, "mean_difference": -0.115, "mean_absolute_difference_as_percent_of_the_mean_size": 5.7, "mean_absolute_difference_in_changes_between_members_as_percent_of_their_mean_size": 15.6}, "RPBE against r²SCAN+rVV10": {"on_each_member's_sign": {"agree": 2, "disagree": 0}, "on_each_pair's_order": {"agree": 1, "disagree": 0}, "mean_difference": 0.27, "mean_absolute_difference_as_percent_of_the_mean_size": 13.5, "mean_absolute_difference_in_changes_between_members_as_percent_of_their_mean_size": 13.3}}}, {"quantity": "the saddle's energy from the gas, in eV", "methods_and_checks": ["Plane-wave PAW DFT on slabs in VASP 6.6.1, with no zero-point terms. A learned potential proposed the structures, r²SCAN+rVV10 converged them, and any other method is a single point on those. Where 17 saddles from the same search were set against experiments, mostly for small molecules on silicon and metals, r²SCAN+rVV10's energy from the gas was off by 0.38 eV on average (70% of their mean size), and too low in 16. Against seven measured activation energies of eliminations from silanes, halodisilanes and germanes in the gas, r²SCAN+rVV10 with zero-point terms was off by 0.18 eV on average (8%), and missed our mark on the changes between like reactions (0.28 eV off, or about 100% of their mean size). On those molecules ωB97M-V (7%) and CCSD(T) (5%) met our marks. The highest step of one atom's removal didn't predict the measured activation energies of eight whole etches of Si and SiO₂, and missed our mark. Three of those, all by halogens or their atoms, had a stage for which no path to a stable product was found, and the other five were off by 0.8 eV on average (about 80%). These checks, and any counts of repeated searches, are from calculations in our DFT code, another code. The quickest 26 of 28 steps that were searched afresh in both codes had the same sort of outcome, though in one a search found only a part of the path. Their r²SCAN+rVV10 barriers and other energies differed by a mean 0.018 eV (under 2%), and by at most 0.05 eV but for two reaction energies (0.13 and 0.28 eV), whose searches probably found different products. The other 2 weren't compared. RPBE has no dispersion term, so can put a state that dispersion binds, as it does a large adsorbed molecule, far too high. The methods' agreement is therefore also counted without it. A value “on a cluster” is a hybrid's on the slab, corrected to the named method on a cluster that is cut from it, and so isn't independent of that hybrid's."], "members": [{"member": "0, (*O)₂SiCl₂, bond to *O (a back bond)", "r²SCAN+rVV10": 1.37, "CCSD(T) on a cluster": 1.64, "HSE06-D3(BJ)": 1.45, "rev-vdW-DF2": 1.35, "RPBE": 2.03, "ωB97M-V on a cluster": 1.5}, {"member": "1, (*O)SiCl₃, bond to *O (a back bond)", "note": "Its own record lists a doubt.", "r²SCAN+rVV10": 1.85, "CCSD(T) on a cluster": 2.17, "HSE06-D3(BJ)": 1.92, "rev-vdW-DF2": 1.75, "RPBE": 2.54, "ωB97M-V on a cluster": 2.05}], "agreement": {"margin": 0.03, "all methods but CCSD(T) on a cluster and RPBE and ωB97M-V on a cluster": {"on_each_member's_sign": {"agree": 2, "disagree": 0}, "on_each_pair's_order": {"agree": 1, "disagree": 0}}, "all methods": {"on_each_member's_sign": {"agree": 2, "disagree": 0}, "on_each_pair's_order": {"agree": 1, "disagree": 0}}, "HSE06-D3(BJ) against r²SCAN+rVV10": {"on_each_member's_sign": {"agree": 2, "disagree": 0}, "on_each_pair's_order": {"agree": 1, "disagree": 0}, "mean_difference": 0.075, "mean_absolute_difference_as_percent_of_the_mean_size": 4.7, "mean_absolute_difference_in_changes_between_members_as_percent_of_their_mean_size": 2.1}, "rev-vdW-DF2 against r²SCAN+rVV10": {"on_each_member's_sign": {"agree": 2, "disagree": 0}, "on_each_pair's_order": {"agree": 1, "disagree": 0}, "mean_difference": -0.06, "mean_absolute_difference_as_percent_of_the_mean_size": 3.7, "mean_absolute_difference_in_changes_between_members_as_percent_of_their_mean_size": 16.7}, "CCSD(T) on a cluster against r²SCAN+rVV10": {"on_each_member's_sign": {"agree": 2, "disagree": 0}, "on_each_pair's_order": {"agree": 1, "disagree": 0}, "mean_difference": 0.295, "mean_absolute_difference_as_percent_of_the_mean_size": 18.3, "mean_absolute_difference_in_changes_between_members_as_percent_of_their_mean_size": 10.4}, "RPBE against r²SCAN+rVV10": {"on_each_member's_sign": {"agree": 2, "disagree": 0}, "on_each_pair's_order": {"agree": 1, "disagree": 0}, "mean_difference": 0.675, "mean_absolute_difference_as_percent_of_the_mean_size": 41.9, "mean_absolute_difference_in_changes_between_members_as_percent_of_their_mean_size": 6.3}, "ωB97M-V on a cluster against r²SCAN+rVV10": {"on_each_member's_sign": {"agree": 2, "disagree": 0}, "on_each_pair's_order": {"agree": 1, "disagree": 0}, "mean_difference": 0.165, "mean_absolute_difference_as_percent_of_the_mean_size": 10.2, "mean_absolute_difference_in_changes_between_members_as_percent_of_their_mean_size": 14.6}}}, {"quantity": "the adsorption energy, in eV", "methods_and_checks": ["Plane-wave PAW DFT on slabs in VASP 6.6.1, with no zero-point terms. A learned potential proposed the structures, r²SCAN+rVV10 converged them, and any other method is a single point on those. Where 17 saddles from the same search were set against experiments, mostly for small molecules on silicon and metals, r²SCAN+rVV10's energy from the gas was off by 0.38 eV on average (70% of their mean size), and too low in 16. Against seven measured activation energies of eliminations from silanes, halodisilanes and germanes in the gas, r²SCAN+rVV10 with zero-point terms was off by 0.18 eV on average (8%), and missed our mark on the changes between like reactions (0.28 eV off, or about 100% of their mean size). On those molecules ωB97M-V (7%) and CCSD(T) (5%) met our marks. The highest step of one atom's removal didn't predict the measured activation energies of eight whole etches of Si and SiO₂, and missed our mark. Three of those, all by halogens or their atoms, had a stage for which no path to a stable product was found, and the other five were off by 0.8 eV on average (about 80%). These checks, and any counts of repeated searches, are from calculations in our DFT code, another code. The quickest 26 of 28 steps that were searched afresh in both codes had the same sort of outcome, though in one a search found only a part of the path. Their r²SCAN+rVV10 barriers and other energies differed by a mean 0.018 eV (under 2%), and by at most 0.05 eV but for two reaction energies (0.13 and 0.28 eV), whose searches probably found different products. The other 2 weren't compared. RPBE has no dispersion term, so can put a state that dispersion binds, as it does a large adsorbed molecule, far too high. The methods' agreement is therefore also counted without it. A value “on a cluster” is a hybrid's on the slab, corrected to the named method on a cluster that is cut from it, and so isn't independent of that hybrid's."], "members": [{"member": "0, (*O)₂SiCl₂, bond to *O (a back bond)", "r²SCAN+rVV10": -0.41, "HSE06-D3(BJ)": -0.36, "rev-vdW-DF2": -0.34, "RPBE": 0.01}, {"member": "1, (*O)SiCl₃, bond to *O (a back bond)", "note": "Its own record lists a doubt.", "r²SCAN+rVV10": -0.38, "CCSD(T) on a cluster": -0.34, "HSE06-D3(BJ)": -0.35, "rev-vdW-DF2": -0.33, "RPBE": 0.02, "ωB97M-V on a cluster": -0.34}], "agreement": {"margin": 0.03, "all methods but RPBE and CCSD(T) on a cluster and ωB97M-V on a cluster": {"on_each_member's_sign": {"agree": 2, "disagree": 0}, "on_each_pair's_order": {"agree": 0, "disagree": 0, "too_close_to_tell": 1}}, "all methods": {"on_each_member's_sign": {"agree": 0, "disagree": 0, "too_close_to_tell": 2}, "on_each_pair's_order": {"agree": 0, "disagree": 0, "too_close_to_tell": 1}}, "HSE06-D3(BJ) against r²SCAN+rVV10": {"on_each_member's_sign": {"agree": 2, "disagree": 0}, "on_each_pair's_order": {"agree": 0, "disagree": 0, "too_close_to_tell": 1}, "mean_difference": 0.04, "mean_absolute_difference_as_percent_of_the_mean_size": 10.1, "mean_absolute_difference_in_changes_between_members_as_percent_of_their_mean_size": null}, "rev-vdW-DF2 against r²SCAN+rVV10": {"on_each_member's_sign": {"agree": 2, "disagree": 0}, "on_each_pair's_order": {"agree": 0, "disagree": 0, "too_close_to_tell": 1}, "mean_difference": 0.06, "mean_absolute_difference_as_percent_of_the_mean_size": 15.2, "mean_absolute_difference_in_changes_between_members_as_percent_of_their_mean_size": null}, "RPBE against r²SCAN+rVV10": {"on_each_member's_sign": {"agree": 0, "disagree": 0, "too_close_to_tell": 2}, "on_each_pair's_order": {"agree": 0, "disagree": 0, "too_close_to_tell": 1}, "mean_difference": 0.41, "mean_absolute_difference_as_percent_of_the_mean_size": 103.8, "mean_absolute_difference_in_changes_between_members_as_percent_of_their_mean_size": null}}}, {"quantity": "the reaction energy, in eV", "methods_and_checks": ["Plane-wave PAW DFT on slabs in VASP 6.6.1, with no zero-point terms. A learned potential proposed the structures, r²SCAN+rVV10 converged them, and any other method is a single point on those. Where 17 saddles from the same search were set against experiments, mostly for small molecules on silicon and metals, r²SCAN+rVV10's energy from the gas was off by 0.38 eV on average (70% of their mean size), and too low in 16. Against seven measured activation energies of eliminations from silanes, halodisilanes and germanes in the gas, r²SCAN+rVV10 with zero-point terms was off by 0.18 eV on average (8%), and missed our mark on the changes between like reactions (0.28 eV off, or about 100% of their mean size). On those molecules ωB97M-V (7%) and CCSD(T) (5%) met our marks. The highest step of one atom's removal didn't predict the measured activation energies of eight whole etches of Si and SiO₂, and missed our mark. Three of those, all by halogens or their atoms, had a stage for which no path to a stable product was found, and the other five were off by 0.8 eV on average (about 80%). These checks, and any counts of repeated searches, are from calculations in our DFT code, another code. The quickest 26 of 28 steps that were searched afresh in both codes had the same sort of outcome, though in one a search found only a part of the path. Their r²SCAN+rVV10 barriers and other energies differed by a mean 0.018 eV (under 2%), and by at most 0.05 eV but for two reaction energies (0.13 and 0.28 eV), whose searches probably found different products. The other 2 weren't compared. RPBE has no dispersion term, so can put a state that dispersion binds, as it does a large adsorbed molecule, far too high. The methods' agreement is therefore also counted without it. A value “on a cluster” is a hybrid's on the slab, corrected to the named method on a cluster that is cut from it, and so isn't independent of that hybrid's."], "members": [{"member": "0, (*O)₂SiCl₂, bond to *O (a back bond)", "note": "It's to the lowest product found, which is at another bond or site than the path. The path's own is +0.86 eV in r²SCAN+rVV10.", "r²SCAN+rVV10": 0.15, "HSE06-D3(BJ)": 0.22, "rev-vdW-DF2": 0.21, "RPBE": 0.59}, {"member": "1, (*O)SiCl₃, bond to *O (a back bond)", "note": "Its own record lists a doubt.", "r²SCAN+rVV10": 0.09, "CCSD(T) on a cluster": 0.16, "HSE06-D3(BJ)": 0.06, "rev-vdW-DF2": -0.08, "RPBE": -1.29, "ωB97M-V on a cluster": 0.11}], "agreement": {"margin": 0.03, "all methods but RPBE and CCSD(T) on a cluster and ωB97M-V on a cluster": {"on_each_member's_sign": {"agree": 1, "disagree": 1}, "on_each_pair's_order": {"agree": 1, "disagree": 0}}, "all methods": {"on_each_member's_sign": {"agree": 1, "disagree": 1}, "on_each_pair's_order": {"agree": 1, "disagree": 0}}, "HSE06-D3(BJ) against r²SCAN+rVV10": {"on_each_member's_sign": {"agree": 2, "disagree": 0}, "on_each_pair's_order": {"agree": 1, "disagree": 0}, "mean_difference": 0.02, "mean_absolute_difference_as_percent_of_the_mean_size": 41.7, "mean_absolute_difference_in_changes_between_members_as_percent_of_their_mean_size": 166.7}, "rev-vdW-DF2 against r²SCAN+rVV10": {"on_each_member's_sign": {"agree": 1, "disagree": 1}, "on_each_pair's_order": {"agree": 1, "disagree": 0}, "mean_difference": -0.055, "mean_absolute_difference_as_percent_of_the_mean_size": 95.8, "mean_absolute_difference_in_changes_between_members_as_percent_of_their_mean_size": 383.3}, "RPBE against r²SCAN+rVV10": {"on_each_member's_sign": {"agree": 1, "disagree": 1}, "on_each_pair's_order": {"agree": 1, "disagree": 0}, "mean_difference": -0.47, "mean_absolute_difference_as_percent_of_the_mean_size": 758.3, "mean_absolute_difference_in_changes_between_members_as_percent_of_their_mean_size": 3033.3}}}]}